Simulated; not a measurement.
{"formula": "FeNiAs4", "space_group": "P2/m", "property": "relaxed structure and formation energy", "method": {"name": "r²SCAN", "program": "dft", "known_error": "On magnetic metals in our tests, it missed measured formation enthalpies by 0.08 eV per atom and volumes by 2% on average. Its competing phases and elements may have used one too. Put on one zero, their energies agreed within 0.13 meV per atom in nine of ten, but about one magnetic run in fifty ended in another state."}, "notes": ["A learned potential took the relaxation's first steps, and DFT finished it. No distortion of lower symmetry was looked for, except any that an order of spins or orbitals brings, so the crystal may be unstable against one.", "The hull is built from a list of measured and predicted phases of these elements, in the same method. Most of those were relaxed by a learned potential and then loosely by DFT, which in a few left the potential's cell as it was.", "In our tests the cohesive energies of 22 transition metals missed by 0.4 eV per atom on average, and a compound carries its elements' errors in proportion.", "The states at the Fermi level are averaged over about 0.1 eV.", "A label such as As1 counts that element's sites, in the structure's order.", "Our list of phases has no other structure of this formula, so none was compared.", "The relaxed crystal is itself among the listed phases, one from the Materials Project.", "r²SCAN puts the magnetic metals Cr, Fe and Co too low in energy beside many of their compounds, so one that has been made can seem unstable, most of all where that element is among its competing phases. In our tests, the formation energies of CoSb, Co₂P, Zr₂Co, HfCo₂, FeGe, FeSi and Cr₃Si lay about 0.1 to 0.2 eV per atom above measured ones, but those of Pt's alloys with Cr or Fe (CrPt₃, FePt, FePt₃ and Fe₃Pt) lay about as far below.", "r²SCAN can give a metal moments that are too large, or that the real one lacks, and can choose the wrong order."], "values": {"formation_energy_eV_per_atom": -0.216, "energy_above_hull_meV_per_atom": 0, "cohesive_energy_eV_per_atom": 3.68, "band_gap_eV": 0.0, "states_at_fermi_level_per_eV_per_atom": 0.18, "unenhanced_sommerfeld_coefficient_mJ_per_K2_per_mol_of_atoms": 0.42, "density_g_per_cm3": 7.29, "volume_Å3_per_atom": 15.73, "magnetic_order": "antiferromagnetic", "kind_of_order_is_decided_in_this_method": true, "net_moment_μB_per_formula_unit": 0.0, "dimensions_of_bonding": 3, "is_polar": false, "nearest_neighbours_Å": {"Fe–As": 2.33, "Ni–As": 2.38}, "neighbours": {"Fe": "6 As (2 at 2.33 and 4 at 2.36 Å) [FeAs₆ octahedron, angles 84 to 96°]", "Ni": "6 As (2 at 2.38 and 4 at 2.39 Å) [NiAs₆ octahedron, angles 83 to 97°]", "As1": "1 Fe at 2.33 Å, 2 Ni at 2.39 Å and 1 As at 2.47 Å", "As2": "2 Fe at 2.36 Å, 1 Ni at 2.38 Å and 1 As at 2.46 Å"}, "shortest_distances_of_other_pairs_Å": {"Fe–Fe": 3.16, "Ni–Ni": 3.16}, "lowest_mixture_of_other_formulas": [{"formula": "Fe3NiAs8", "space_group": "P2/m", "share_of_atoms": 0.667, "formation_energy_eV_per_atom": -0.172, "structure_is_from": "the Materials Project"}, {"formula": "NiAs2", "space_group": "Pnnm", "share_of_atoms": 0.333, "formation_energy_eV_per_atom": -0.28, "structure_is_from": "the Materials Project"}], "energy_above_that_mixture_meV_per_atom": -8}, "measured": ["Measured on Fe0.5Ni0.5As2 (alloy, loellingite, Pnnm): density 7.28 g/cm³."], "structure": {"cell": {"a": 5.076, "b": 3.156, "c": 5.892, "beta": 90.17}, "sites": [["Fe", "1a", 0, 0, 0], ["Ni", "1h", 0.5, 0.5, 0.5], ["As", "2m", 0.1842, 0, 0.3631], ["As", "2n", 0.3111, 0.5, 0.8692]], "relaxed_in": "r²SCAN", "before_relaxation": {"source": "a calculated one from the Materials Project", "space_group": "P2/m", "cell": {"a": 5.08, "b": 3.145, "c": 5.893, "beta": 90.17}, "sites": [["Fe", "1a", 0, 0, 0], ["Ni", "1h", 0.5, 0.5, 0.5], ["As", "2m", 0.184, 0, 0.3628], ["As", "2n", 0.3109, 0.5, 0.8693]]}}, "notes_on_the_results": {"notes": ["Through its 6 As, Fe shares edges with 2 Fe, and corners with 8 Ni. Through its 6 As, Ni shares edges with 2 Ni, and corners with 8 Fe.", "The formation energy is relative to ferromagnetic bcc Fe, ferromagnetic fcc Ni and black As (not its usual form)."]}, "run_times": {"relaxation_and_ground_state": ["r²SCAN single point, 8 runs (6 atoms): from 11 s (96 k-points, spin-polarised) to 22 s (384 k-points, spin-polarised, light settings) on 4 vCPUs (AMD EPYC), summing to 2.1 min.", "r²SCAN single point, 19 runs (spin-polarised): from 11 s (12 atoms, 240 k-points, light settings) to 1.9 min (24 atoms, 240 k-points) on 16 vCPUs, summing to 8.5 min.", "r²SCAN relaxation, 7 runs (spin-polarised): from 19 s (6 atoms, 400 k-points, 6 steps) to 90 s (24 atoms, 112 k-points, 6 steps) on 16 vCPUs (AMD EPYC), summing to 5.0 min.", "r²SCAN single point with band energies (12 atoms, 480 k-points, bands at 329 k-points, spin-polarised): 81 s on 16 vCPUs (AMD EPYC).", "Together these used 4.1 vCPU-hours."]}}